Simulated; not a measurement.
{"formula": "LiNiUS3", "space_group": "P2_1/m", "property": "plasma frequency and Fermi velocity", "method": {"name": "r²SCAN", "program": "The DFT code and BoltzTraP2 26.3.1", "known_error": "In our tests on 28 metals, its plasma frequencies missed the measured ones by 13% in the median and were mostly too high, most of all in the magnets Fe and FeSn, at 1.7 and 2.6 times the measured."}, "notes": ["BoltzTraP2 interpolated the bands from 683 irreducible k-points. The sums over the Fermi surface are at 300 K, without spin–orbit coupling. The plasma frequency is Drude's, unscreened. All electrons are taken to have one mean free path λ, which isn't calculated. Correlations that make electrons heavier are left out.", "In reality an actinide's 5f bands are much changed by spin–orbit coupling and by correlation, which are left out, so these figures are only a rough guide wherever those bands reach the Fermi level.", "These are the figures of the magnetic order that is given, and can change much with that order.", "The remaining notes are on the crystal's structure and ground state.", "A partly filled 5f shell has several states in r²SCAN, and a calculation can end in one that is up to 0.1 eV per atom above the lowest, with another gap and another ranking of the magnetic orders.", "The ground state's moments on uranium are the spins alone, without the orbital moments that spin–orbit coupling brings. The real moments on uranium, and their order, may be quite different, or they may vanish.", "r²SCAN puts the filled 5f levels of uranium too high and the empty ones too low, which can close a gap, and then makes its magnetic order unreliable.", "Without a U, r²SCAN can turn an insulating sulfide or selenide with moments into a metal, as r²SCAN did GaV₄S₈ in our tests, though most such metals had no gap in HSE06 either.", "r²SCAN can give a metal moments that are too large, or that the real one lacks, and can choose the wrong order."], "caution": "Some of these results are doubtful; see the notes after them.", "structure": {"cell": {"a": 7.554, "b": 3.704, "c": 8.179, "beta": 102.17}, "sites": [["Li", "2e", 0.1477, 0.25, 0.146], ["Ni", "2e", 0.591, 0.25, 0.5867], ["U", "2e", 0.6801, 0.25, 0.2338], ["S", "2e", 0.0858, 0.25, 0.8333], ["S", "2e", 0.2857, 0.25, 0.4947], ["S", "2e", 0.5931, 0.25, 0.8642]], "relaxed_in": "r²SCAN", "starting_structure": "a calculated one from the Alexandria database"}, "values": {"plasma_frequency_eV": 0.53, "rms_fermi_velocity_1e5_m_per_s": 0.91, "resistivity_times_mean_free_path_1e-16_ohm_m2": 171, "lowest_plasma_frequency_eV": 0.22, "highest_plasma_frequency_eV": 0.78, "resistivity_times_mean_free_path_along_best_axis_1e-16_ohm_m2": 86.5, "resistivity_times_mean_free_path_along_worst_axis_1e-16_ohm_m2": 870, "spin_polarisation_of_current_percent": 89}, "ground_state": {"method": "r²SCAN", "program": "dft", "energy_above_hull_meV_per_atom": 36, "magnetic_order": "ferrimagnetic", "kind_of_order_is_decided_in_this_method": false}, "notes_on_the_results": {"notes": ["The plasma frequency is 0.78 eV along b, 0.45 at 3° from c and 0.22 at 3° from the normal to the bc plane, with a root mean square of 0.53.", "The resistivity times λ is 86.5 × 10⁻¹⁶ Ω m² along b, 207 along c and 870 normal to the bc plane, with a harmonic mean of 171.", "The mean plasma frequency is 0.52 eV for the majority spin and 0.13 eV for the minority spin, which add in squares. In these sums the two spins have 0.23 and 0.01 states per eV and atom, with root-mean-square velocities of 0.90 and 0.96 × 10⁵ m/s. With one relaxation time, the current's spin polarisation is 89%, in favour of the majority spin.", "In this method it has few carriers, whose number rests on a slight overlap of the bands, so these figures are only rough.", "The remaining notes are on the crystal's structure and ground state.", "The magnetic order is undecided, since the lowest states are too close to rank with confidence.", "Spin–orbit coupling takes the ground state's density of states at the Fermi level from 0.27 to 0.33 per eV per atom."]}, "run_times": {"this_property": ["r²SCAN single point with band energies, 6 runs (12 atoms, 400 k-points, spin-polarised): from 49 s (bands at 320 k-points) to 79 s (bands at 341 k-points) on 16 vCPUs (Intel Xeon), summing to 6.1 min.", "BoltzTraP2, band interpolation and Boltzmann transport, 3 runs (12 atoms, 10 bands): from 4 s (99 irreducible k-points) to 7 s (683 irreducible k-points) on 4 vCPUs (AMD EPYC), summing to 16 s.", "Together these used 99 vCPU-minutes."]}}